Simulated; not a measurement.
{"formula": "Hg3CdS4", "space_group": "I-42m", "property": "band gap", "method": {"name": "HSE06, without phonons or spin–orbit coupling, but for the values that name the coupling", "program": "dft"}, "notes": ["The change that spin–orbit coupling makes to the gap is from HSE06 made self-consistent with it.", "The remaining notes are on the crystal's structure and ground state.", "The ground state's two gaps alone don't show whether spin–orbit coupling has inverted the bands."], "values": {"band_gap_eV": 0.82, "gap_type": "direct", "valence_top_at": "Γ", "conduction_bottom_at": "Γ", "least_direct_gap_eV": 0.82, "band_gap_with_spin_orbit_eV": 0.8, "least_direct_gap_with_spin_orbit_eV": 0.8}, "structure": {"cell": {"a": 5.885, "c": 11.762}, "sites": [["Hg", "2a", 0, 0, 0], ["Hg", "4d", 0, 0.5, 0.25], ["Cd", "2b", 0, 0, 0.5], ["S", "8i", 0.2484, 0.2484, 0.3758]], "relaxed_in": "r²SCAN+rVV10", "starting_structure": "a calculated one from the Alexandria database"}, "ground_state": {"method": "r²SCAN+rVV10", "program": "dft", "energy_above_hull_meV_per_atom": 35, "band_gap_eV": 0.2, "band_gap_with_spin_orbit_eV": 0.14, "magnetic_order": "none"}, "notes_on_the_results": {"on_the_method": {"known_error": "In our tests on 27 semiconductors to which it gave under 1 eV, HSE06 missed the measured gap by 0.2 eV on average."}}, "run_times": {"this_property": ["HSE06 single point (8 atoms, 75 k-points): 17 s on 16 vCPUs (AMD EPYC).", "HSE06 single point with band energies (8 atoms, 75 k-points, bands at 3 k-points): 32 s on 16 vCPUs (AMD EPYC).", "HSE06+SOC single point (8 atoms, 75 k-points): 1.8 min on 16 vCPUs (AMD EPYC).", "HSE06+SOC single point with band energies (8 atoms, 75 k-points, bands at 3 k-points): 1.7 min on 32 vCPUs (AMD EPYC).", "Together these used 96 vCPU-minutes."]}}